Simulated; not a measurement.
{"formula": "Y6Ge2AsSe3", "space_group": "C2/m", "property": "optical response and colour of a metal", "method": {"name": "r²SCAN+rVV10", "program": "dft", "known_error": "In our tests on 21 metals, its reflectance near 633 nm missed the measured one by 4 percentage points in the median, but by 19 to 28 in copper, TiN and AuAl₂, and in an earlier test by 38 in VN."}, "notes": ["The spectrum is that of independent particles, without local fields or spin–orbit coupling. The free electrons' damping isn't calculated, but taken as 0.1 eV. The transitions between bands are smeared by 0.1 eV, and their lifetimes, which would smooth peaks and dips, are left out.", "A reflectance is a flat surface's at normal incidence, and the colour is that of its mirror reflection in daylight. They and ε are means over polarisations. The film is free-standing and has that mean ε, and the sunlight is AM1.5G. The sphere is far smaller than the wavelength, and a value for a range is a mean over photon energy.", "The lowest plasmon is taken as the first energy at which ε₁ rises through zero with an ε₂ under 2, or under 5 if that zero is sharp. The strongest peak of energy loss can lie far higher."], "values": {"unscreened_plasma_energy_of_free_electrons_eV": 3.28, "least_unscreened_plasma_energy_over_polarisations_eV": 3.15, "polarisation_of_plasmon_and_onset": "none, as they are those of the mean ε", "lowest_plasmon_eV": 0.85, "interband_onset_eV": null, "width_of_clear_window_above_plasmon_eV": 0.0, "reflectance_percent": {"450 nm": 32, "550 nm": 33, "633 nm": 35, "650 nm": 35}, "permittivity_at_633_nm": {"ε1": 5.8, "ε2": 9.1}, "interband_ε2": {"0.5 eV": 0.86, "0.75 eV": 1.2, "1 eV": 2.8, "1.25 eV": 6.8, "1.5 eV": 9.6, "2 eV": 8.8, "3 eV": 8.1, "5 eV": 7.7}, "colour_CIELAB": {"L*": 64, "a*": 2, "b*": 1, "C*": 2}, "sunlight_absorbed_by_an_opaque_piece_percent": 63, "daylight_through_a_10_nm_film_percent": 45, "width_of_hyperbolic_range_eV": 0.0, "absorption_of_a_small_sphere_in_water_um2_per_um3": {"400 to 700 nm": 14, "700 to 1350 nm": 5.7}, "mean_interband_ε2_from_800_to_2500_nm": 4.2}, "structure": {"cell": {"a": 17.941, "b": 4.106, "c": 8.229, "beta": 103.36}, "sites": [["Y", "4i", 0.1648, 0, 0.0928], ["Y", "4i", 0.1698, 0, 0.5757], ["Y", "4i", 0.4954, 0, 0.7549], ["Ge", "4i", 0.3337, 0, 0.6678], ["As", "2a", 0, 0, 0], ["Se", "2c", 0, 0, 0.5], ["Se", "4i", 0.3348, 0, 0.1661]], "relaxed_in": "r²SCAN+rVV10", "starting_structure": "a calculated one from the Alexandria database"}, "ground_state": {"method": "r²SCAN+rVV10", "program": "dft", "energy_above_hull_meV_per_atom": 0, "magnetic_order": "none"}, "notes_on_the_results": {"notes": ["The free electrons' plasma energy is 3.28 eV (3.4 along b, 3.3 at 37° from c and 3.1 at 23° from a). With the transitions between bands, the lowest plasmon lies at 0.85 eV, where the mean ε₁ rises through zero and ε₂, with the free electrons' part, is 3.3. With such a loss a zero counts only if its width is under a fifth of its energy, and this one's width is 0.16 eV, which depends on the assumed damping.", "Up to 8 eV, the mean ε₂ of the transitions between bands has a local peak of 9.7 at 1.7 eV. It is already over 1 at 0.3 eV, the lowest energy that is looked at, so no onset is given. But it falls under 1 higher up. Counting only energies below 5 eV, it stays there longest from 0.48 eV, and that stretch ends at 0.71 eV. It is over 1 at the plasmon, so no clear window, in which it would stay under 1, opens there.", "Between 0.5 and 5 eV, a small sphere of it in water absorbs with its most prominent peak at 0.79 eV, where its cross-section for each volume is 25 μm² per μm³ and ε is −3.4 + 2.5i for the polarisation that absorbs most. By 5 eV that cross-section has risen further, to 41. The sphere's plasmon needs ε₁ near −3.5 and a small ε₂.", "From 6.14 eV to 7.09 eV, ε₁ is negative for one polarisation and positive for another. But to count as hyperbolic it has to be larger in size than ε₂ in both, and no such range is 0.05 eV wide. Within that stretch it comes nearest at 6.63 eV, where ε is −1.2 + 7.7i at 51° from c and 1.1 + 7.2i at 38° from a."]}, "run_times": {"this_property": ["r²SCAN+rVV10 single point with independent-particle optics (12 atoms, 240 k-points, 120-point k-mesh for the optics, 192 bands, k·p interpolation between the k-points): 68 s on 16 vCPUs (AMD EPYC)."]}}